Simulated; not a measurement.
{"formula": "BaVSi2O7", "space_group": "I4/m", "property": "band gap and magnetic moments under pressure", "method": {"name": "r²SCAN+U (U = 1 eV on V), from cells of slightly less and more volume with the shape and atoms relaxed, at 0 K", "program": "dft", "known_error": "In our tests of r²SCAN on nine mostly stiff crystals without moments, the gap's dE/d ln V was on average 1.0 eV from the measured one and its dE/dP 7 meV per GPa, though a soft crystal's error per GPa can be many times that, and those tests say nothing of a magnet's slopes."}, "notes": ["The remaining notes are on the crystal's structure and ground state.", "A real form can lie above another if it is made at high pressure or temperature. DFT can also misrank two forms, as r²SCAN puts rutile above anatase, and hcp Co above bcc.", "r²SCAN+U can choose the wrong magnetic order, or give one to a crystal that really has none.", "A U can give moments to a compound with one d electron that really has none, as it does the metal SrVO₃, and VO₂, whose ions really pair."], "caution": "Some of these results are doubtful; see the notes after them.", "structure": {"cell": {"a": 7.063, "c": 11.458}, "sites": [["Ba", "4d", 0, 0.5, 0.25], ["V", "4e", 0, 0, 0.1601], ["Si", "8h", 0.2586, 0.2918, 0], ["O", "4e", 0, 0, 0.3001], ["O", "8h", 0.2289, 0.5202, 0], ["O", "16i", 0.1623, 0.214, 0.1183]], "relaxed_in": "r²SCAN+U (U = 1 eV on V)", "starting_structure": "a calculated one from the Materials Project"}, "values": {"gap_slope_with_pressure_meV_per_GPa": 1.2, "gap_slope_with_log_volume_eV": -0.08, "least_direct_gap_slope_with_log_volume_eV": 0.05, "log_moment_slope_with_log_volume": 0.14, "hydrostatic_bulk_modulus_GPa": 65.1}, "ground_state": {"method": "r²SCAN+U", "program": "dft", "energy_above_hull_meV_per_atom": 10, "band_gap_eV": 2.53, "magnetic_order": "antiferromagnetic"}, "notes_on_the_results": {"notes": ["With 2% less and more volume (steps of 0.02 in ln V), and the shape and atoms relaxed, in the same magnetic order, the pressure changes by +1.38 and −1.22 GPa, which is a bulk modulus of 65.1 GPa. Each 1% of volume changes a by 0.10% and c by 0.80%.", "The r²SCAN+U gap changes by −2 meV when squeezed and by −5 meV when stretched, so dE/d ln V is −0.08 eV and dE/dP is 1.2 meV per GPa. The two sides differ, so that slope is rough.", "The least direct gap changes by −3 meV when squeezed and by −1 meV when stretched, so its dE/d ln V is 0.05 eV and its dE/dP is −0.8 meV per GPa. The two sides differ, so that slope is rough.", "The integral of the spin density's size, which is 0.12 μB per atom, changes by −0.30% when squeezed and by +0.26% when stretched, so d ln m/d ln V is 0.14.", "Its elastic constants didn't settle whether the structure is mechanically stable, and these results are for it with its symmetry kept.", "A slope of under 1 eV in the volume is within the method's error, so even its sign is unsure.", "The remaining notes are on the crystal's structure and ground state.", "The crystal lies 10 meV per atom above another structure of this formula, one from the Materials Project in space group Cmcm."]}, "run_times": {"this_property": ["r²SCAN+U relaxation in a fixed cell, 7 runs (22 atoms, 128 k-points, spin-polarised): from 27 s (2 steps) to 55 s (6 steps) on 16 vCPUs (AMD EPYC), summing to 4.9 min.", "r²SCAN+U single point with band energies, 3 runs (22 atoms, 128 k-points, bands at 14 k-points, spin-polarised): 15 to 27 s each on 16 vCPUs (AMD EPYC), summing to 64 s.", "Together these used 95 vCPU-minutes."]}}